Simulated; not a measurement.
{"conductor": "Cu (fcc)", "grain_boundary": "asymmetric 52.2° boundary (3 -4 0)/(2 -11 10) (Σ75)", "guest": "N", "series": ["One N atom in each repeat of the asymmetric 52.2° boundary (3 -4 0)/(2 -11 10) (Σ75) of Cu (fcc)"], "method_of_the_energies": "Plane-wave PAW DFT in our DFT code, at 0 K, without vibrations or spin–orbit coupling. The periodic cell has 251 atoms, and two boundaries about 15 Å apart, which an inversion makes alike. r²SCAN relaxed its atoms (to 0.015 eV/Å, on a coarser mesh, and without the program's test for saddles) and its third vector. The energies are single points on a mesh of 20 k-points in the whole zone, in a single layer along the normal, with a Gaussian smearing of 0.15 eV extrapolated to none, and with the search for lower electronic states on. Those in PBEsol and RPBE are on r²SCAN's structures, scaled evenly to each method's own bulk volume. The plane waves fade out smoothly around 540 eV in r²SCAN, 510 eV in PBEsol and 510 eV in RPBE. The segregation energy is the cost of moving the guest to the boundary from the perfect crystal, so a negative one favours the boundary. In the perfect crystal the guest has the lowest of 3 forms that r²SCAN relaxed, in holes that a learned potential proposed or in an atom's place. That cell is fixed, and has 144 sites and 78 k-points. Any of the host's atoms that are gained or lost count at the bulk's energy. The clean boundary has the same cutoffs and k-points.", "method_of_the_resistance": "Landauer transmission at zero bias between two semi-infinite perfect crystals, from plane-wave PAW DFT in our DFT code, in r²SCAN, PBEsol and LAK (the meta-GGA of Lebeda, Aschebrock and Kümmel), all on one structure. The junction's potential comes from a slab of 379 atoms, with about 15 Å or more of each crystal, k-points that span 38 Å or more, a Gaussian smearing of 0.1 eV and no search for lower electronic states. Each crystal's potential comes from a bulk run of its own. The plane waves fade out smoothly around 540 eV in r²SCAN, 510 eV in PBEsol and 570 eV in LAK. The conductance per area, G, is averaged over the electrons' energies at 300 K, with the atoms at rest, and is summed over 62 inequivalent k-points in r²SCAN, on a fixed mesh of 12×10. With G₁ and G₂ the perfect crystals' ballistic conductances, the specific resistance is 1/G − (1/G₁ + 1/G₂)/2, a formula that takes the arriving electrons' directions to be randomised. 1 fΩ m² is 10⁻¹⁵ Ω m². The junction is one boundary of the periodic cell, cut midway to the next on each side, and not relaxed again. The program's second, refined self-consistent run was left out.", "structure_found_by": "The clean boundary is the lowest that r²SCAN relaxed after a search on learned potentials. The learned potential PET-MAD relaxed one N atom in each of 176 of the boundary's holes, which gave 90 unlike sites that lie within 4 Å of its plane and beside a disturbed atom. This series takes that potential's three lowest, and others spread evenly over its ranks. This one was number 1 from the lowest, and r²SCAN relaxed it, with no annealing. The guests repeat with the cell.", "tests": "For three lone O and C atoms at such boundaries in Ru and Cu, finer meshes at the boundary changed the segregation energy by at most 0.025 eV (2.5%). A finer sum over k-points, with 15 Å of each crystal in place of 11, changed the added resistance by at most 3% of itself. Thicker grains weren't tested with a guest. Without one, grains about 1.7 times as thick changed the resistance by 7% in MoSi2, by 4% in Cu and by under 2% in seven other conductors. On 15 ordered grain boundaries in 11 conductors, 25 Å of each crystal in the slab changed the resistance by at most 0.5%. As a second code, SIESTA with TBtrans repeated 21 of our smaller general boundaries and faults in PBEsol, on the same structures and by the same formula. Of those, 9 had guests, and all were drawn at random. Our DFT code's whole resistance differed from SIESTA's by a median 0.9%, and by at most 19%.", "lab_check": "We found no usable measurement of what a known amount of an impurity adds to a boundary's resistance. On elemental metals' clean boundaries this method missed its lab check, as in earlier studies, since real polycrystals resisted up to several times as much. These energies haven't been compared with measurements.", "geometry": {"chosen": "At random, from the boundaries with unlike planes on the two sides that fit a small periodic cell, are turned by over 15° and lie over 10° from a symmetric one, leaving out those near Σ3 to Σ11. It stands for a general boundary, but isn't a draw from a real film's.", "lower grain": {"plane": "(3 -4 0)", "along_x": "[4 3 1]"}, "upper grain": {"plane": "(2 -11 10)", "along_x": "[5 0 -1]"}, "disorientation_deg": 52.2, "that_smallest_equivalent_rotation's_axis_from_the_boundary's_normal_deg": 90, "sigma": 75, "largest_strain_of_either_grain_in_the_plane_percent": 0.0, "r²SCAN_lattice_constants_A": [3.576, 3.576, 3.576]}, "guests_per_nm2": 1.04, "segregation_energy_eV": {"r²SCAN": -0.81, "PBEsol": -0.83, "RPBE": -0.58}, "resistance": {"r²SCAN": {"specific_resistance_fOhm_m2": 0.301, "conductance_per_fOhm_m2": 0.8638, "perfect_crystal's_ballistic_conductance_per_fOhm_m2": 1.17, "percent_of_channels_reflected": 26.0, "percent_that_must_reflect_for_want_of_a_channel_at_the_same_wavevector_of_this_cell": 3.0, "change_in_the_resistance_on_every_other_k_point_percent": 0.3}, "PBEsol": {"specific_resistance_fOhm_m2": 0.299, "conductance_per_fOhm_m2": 0.8662, "perfect_crystal's_ballistic_conductance_per_fOhm_m2": 1.17, "percent_of_channels_reflected": 25.9, "percent_that_must_reflect_for_want_of_a_channel_at_the_same_wavevector_of_this_cell": 3.0, "change_in_the_resistance_on_every_other_k_point_percent": 0.3}, "LAK": {"specific_resistance_fOhm_m2": 0.308, "conductance_per_fOhm_m2": 0.858, "perfect_crystal's_ballistic_conductance_per_fOhm_m2": 1.17, "percent_of_channels_reflected": 26.4, "percent_that_must_reflect_for_want_of_a_channel_at_the_same_wavevector_of_this_cell": 3.0, "change_in_the_resistance_on_every_other_k_point_percent": -0.1}}, "its_range_across_methods_as_percent_of_their_mean": 3.0, "resistivity_that_one_such_boundary_across_a_line_every_10_nm_would_add_uOhm_cm": {"r²SCAN": 3.01, "PBEsol": 2.99, "LAK": 3.08}, "the_clean_boundary": {"r²SCAN_energy_J_m2": 0.93, "specific_resistance_fOhm_m2": {"r²SCAN": 0.196, "PBEsol": 0.195, "LAK": 0.202}}, "added_resistance": {"fOhm_m2": {"r²SCAN": 0.106, "PBEsol": 0.104, "LAK": 0.106}, "as_percent_of_the_clean": {"r²SCAN": 53.9, "PBEsol": 53.2, "LAK": 52.6}, "agreement": "Every method has the resistance rise.", "fOhm_m2_on_every_other_k_point": {"r²SCAN": 0.104, "PBEsol": 0.102, "LAK": 0.104}}, "the_boundary": {"about": "In r²SCAN, against the perfect crystal with as many atoms. An atom is disturbed if its dozen or so nearest neighbours lie, as a root mean square, over 0.25 Å from their places on either side. Those counts, the distances and the holes are of the host's atoms alone. A guest's neighbours reach to 1.25 times its shortest bond to another element, allowing for the atoms' sizes.", "guests": [{"height_over_the_boundary's_plane_A": 0.1, "neighbours_A": [["Cu", 2.01], ["Cu", 2.02], ["Cu", 2.03], ["Cu", 2.05], ["Cu", 2.08], ["Cu", 2.13], ["Cu", 2.2]], "Voronoi_volume_A3": 8.0, "Bader_charge_e": -1.22}], "the_guest_in_the_bulk": {"sort": "an added atom", "neighbours_A": [["Cu", 1.91], ["Cu", 1.91], ["Cu", 1.91], ["Cu", 1.91], ["Cu", 1.92], ["Cu", 1.92]], "Voronoi_volume_A3": 7.0, "Bader_charge_e": -1.26}, "farthest_that_a_host_atom_moved_A": 0.28, "with_the_guests": {"repeat's_area_A2": 95.9, "excess_volume_A3_per_A2": 0.27, "disturbed_atoms_per_nm2": 37.5, "thickness_of_their_layer_A": 6.0, "change_in_pairs_within_3.05_A_per_nm2": {"Cu–Cu": -16.7}, "shortest_distances_A": {"Cu–Cu": {"here": 2.31, "in_the_bulk": 2.53}}, "roomiest_hole's_distance_to_its_atoms_A": {"here": 2.04, "in_the_bulk": 1.79}}, "clean": {"repeat's_area_A2": 95.9, "excess_volume_A3_per_A2": 0.21, "disturbed_atoms_per_nm2": 38.6, "thickness_of_their_layer_A": 5.9, "change_in_pairs_within_3.05_A_per_nm2": {"Cu–Cu": -10.4}, "shortest_distances_A": {"Cu–Cu": {"here": 2.29, "in_the_bulk": 2.53}}, "roomiest_hole's_distance_to_its_atoms_A": {"here": 2.0, "in_the_bulk": 1.79}}}, "structure": {"repeat_in_the_plane_A": [[9.1162, 0.0, 0.0], [2.1037, 10.5187, 0.0]], "lower_crystal": {"fills_the_heights_below_A": -0.179, "vectors_A": [[0.7012, 3.5062, 0.0], [-8.415, 3.5062, 0.0], [-2.4544, 0.4909, 0.3576]], "atoms_A": [["Cu", 9.817, 3.506, 0.0]]}, "atoms_between_A": [["Cu", 0.695, 3.502, -0.01], ["Cu", 0.0, 0.0, 0.0], ["Cu", 1.408, 7.017, 0.01], ["Cu", 8.062, 7.506, 0.351], ["Cu", 6.655, 0.489, 0.368], ["Cu", 7.361, 3.998, 0.368], ["Cu", 5.611, 7.994, 0.708], ["Cu", 4.205, 0.978, 0.715], ["Cu", 4.91, 4.491, 0.724], ["Cu", 2.454, 4.982, 1.051], ["Cu", 1.751, 1.466, 1.06], ["Cu", 3.155, 8.488, 1.068], ["Cu", 8.399, 1.959, 1.428], ["Cu", 9.12, 5.48, 1.435], ["Cu", 9.811, 8.977, 1.437], ["Cu", 6.664, 5.967, 1.788], ["Cu", 5.956, 2.46, 1.8], ["Cu", 7.354, 9.457, 1.804], ["Cu", 4.206, 6.46, 2.128], ["Cu", 4.902, 9.941, 2.148], ["Cu", 3.512, 2.947, 2.154], ["Cu", 1.043, 3.435, 2.454], ["Cu", 2.436, 10.443, 2.484], ["Cu", 1.755, 6.955, 2.508], ["Cu", 8.414, 7.438, 2.855], ["Cu", 7.724, 3.954, 2.866], ["Cu", 6.983, 0.402, 2.883], ["Cu", 4.544, 0.898, 3.215], ["Cu", 5.95, 7.909, 3.228], ["Cu", 5.274, 4.445, 3.25], ["Cu", 2.8, 4.923, 3.52], ["Cu", 2.102, 1.381, 3.542], ["Cu", 3.49, 8.411, 3.577], ["Cu", 8.725, 1.883, 3.903], ["Cu", 9.496, 5.433, 3.944], ["Cu", 10.143, 8.901, 3.95], ["Cu", 6.309, 2.42, 4.268], ["Cu", 7.043, 5.931, 4.316], ["Cu", 7.669, 9.338, 4.343], ["Cu", 4.534, 6.384, 4.629], ["Cu", 3.886, 2.892, 4.67], ["Cu", 5.236, 9.837, 4.673], ["Cu", 1.373, 3.344, 4.871], ["Cu", 2.76, 10.373, 4.953], ["Cu", 2.11, 6.91, 5.073], ["Cu", 8.103, 3.932, 5.355], ["Cu", 8.769, 7.36, 5.38], ["Cu", 7.262, 0.309, 5.408], ["Cu", 4.855, 0.83, 5.646], ["Cu", 6.227, 7.749, 5.815], ["Cu", 5.726, 4.501, 5.819], ["Cu", 3.085, 4.798, 5.943], ["Cu", 2.459, 1.305, 6.013], ["Cu", 3.83, 8.364, 6.119], ["Cu", 8.996, 1.785, 6.37], ["Cu", 10.394, 8.889, 6.443], ["Cu", 9.864, 5.393, 6.514], ["Cu", 6.646, 2.34, 6.654], ["Cu", 7.894, 9.134, 6.926], ["Cu", 4.551, 6.253, 7.118], ["Cu", 1.594, 3.164, 7.221], ["Cu", 5.515, 9.847, 7.259], ["Cu", 4.35, 3.078, 7.264], ["Cu", 7.704, 6.331, 7.32], ["Cu", 3.118, 10.387, 7.385], ["Cu", 8.266, 3.855, 7.788], ["Cu", 2.285, 7.101, 7.789], ["Cu", 5.287, 0.731, 7.948], ["Cu", 7.702, 0.383, 8.126], ["Cu", 2.762, 4.809, 8.346], ["N", 10.932, 9.168, 8.36], ["Cu", 5.941, 7.74, 8.366], ["Cu", 2.962, 1.528, 8.474], ["Cu", 6.055, 4.953, 8.521], ["Cu", 9.234, 8.085, 8.727], ["Cu", 6.456, 2.57, 8.987], ["Cu", 9.606, 5.617, 9.009], ["Cu", 3.738, 8.75, 9.173], ["Cu", 0.89, 3.188, 9.447], ["Cu", 4.14, 6.305, 9.566], ["Cu", 1.061, 0.759, 9.568], ["Cu", 7.259, 9.356, 9.666], ["Cu", 4.333, 3.654, 9.777], ["Cu", 7.52, 6.688, 9.894], ["Cu", 4.724, 1.251, 10.128], ["Cu", 7.854, 4.221, 10.223], ["Cu", 10.606, 9.688, 10.287], ["Cu", 1.927, 7.187, 10.397], ["Cu", 8.182, 1.738, 10.415], ["Cu", 2.289, 4.768, 10.737], ["Cu", 5.061, 10.265, 10.761], ["Cu", 5.49, 7.836, 10.865], ["Cu", 2.597, 2.24, 10.917], ["Cu", 5.775, 5.267, 11.1], ["Cu", 8.888, 8.243, 11.314], ["Cu", 6.507, 0.247, 11.363], ["Cu", 6.12, 2.796, 11.413], ["Cu", 9.266, 5.775, 11.554], ["Cu", 3.331, 8.789, 11.787], ["Cu", 9.609, 3.289, 11.852], ["Cu", 0.828, 0.767, 11.934], ["Cu", 3.698, 6.323, 12.038], ["Cu", 4.009, 3.813, 12.288], ["Cu", 6.835, 9.344, 12.303], ["Cu", 7.166, 6.817, 12.46], ["Cu", 4.356, 1.31, 12.468], ["Cu", 7.515, 4.337, 12.737], ["Cu", 10.327, 9.795, 12.811], ["Cu", 7.861, 1.818, 12.901], ["Cu", 1.568, 7.327, 12.914], ["Cu", 1.905, 4.843, 13.199], ["Cu", 4.717, 10.341, 13.334], ["Cu", 2.247, 2.343, 13.391], ["Cu", 5.089, 7.862, 13.397], ["Cu", 5.417, 5.357, 13.633], ["Cu", 8.572, 8.358, 13.856], ["Cu", 6.129, 0.346, 13.867], ["Cu", 5.761, 2.863, 13.868], ["Cu", 8.922, 5.872, 14.076], ["Cu", 9.256, 3.372, 14.325], ["Cu", 2.976, 8.876, 14.336], ["Cu", 0.502, 0.865, 14.388], ["Cu", 3.321, 6.385, 14.534], ["Cu", 3.655, 3.89, 14.793], ["Cu", 6.479, 9.405, 14.832], ["Cu", 4.004, 1.394, 14.909], ["Cu", 6.825, 6.897, 14.985]], "upper_crystal": {"fills_the_heights_above_A": 15.112, "vectors_A": [[9.1162, 0.0, 0.0], [2.1037, 10.5187, 0.0], [0.3506, -2.5011, 0.1192]], "atoms_A": [["Cu", 6.818, 6.902, 15.053]]}}, "run_times": ["relaxations of the guest in the boundary's holes, on the learned potential PET-MAD (251 atoms): 822 s on 32 vCPUs (Intel Xeon).", "r²SCAN relaxation of the boundary with its guest, in our DFT code (251 atoms): 400 s on 16 vCPUs (Intel Xeon).", "r²SCAN single points of the grains' perfect crystals, in our DFT code, 2 runs (1 atoms): 8 to 14 s each on one H200.", "r²SCAN relaxation of the clean boundary, in our DFT code (249 atoms): 11 s on one H200.", "relaxations of the guest in the perfect crystal's holes, on the learned potential PET-MAD (145 atoms): 113 s on 32 vCPUs (AMD EPYC).", "r²SCAN relaxation of the guest in the perfect crystal, in our DFT code, 3 runs (144 to 145 atoms): 12 to 23 s each on one H200.", "r²SCAN single point of the perfect supercell, in our DFT code (144 atoms): 45 s on 16 vCPUs (AMD EPYC).", "r²SCAN single point of the guest in the perfect crystal, in our DFT code (145 atoms): 91 s on one H200.", "r²SCAN single point of the perfect supercell, in our DFT code (144 atoms): 127 s on one H200.", "PBEsol relaxation of the bulk, in our DFT code (1 atoms): 6 s on 16 vCPUs (AMD EPYC).", "PBEsol single point of the guest in the perfect crystal, in our DFT code (145 atoms): 57 s on one H200.", "PBEsol single point of the perfect supercell, in our DFT code (144 atoms): 35 s on one H200.", "RPBE relaxation of the bulk, in our DFT code (1 atoms): 6 s on 16 vCPUs (AMD EPYC).", "RPBE single point of the guest in the perfect crystal, in our DFT code (145 atoms): 77 s on one H200.", "RPBE single point of the perfect supercell, in our DFT code (144 atoms): 41 s on one H200.", "r²SCAN single point of the bicrystal with its guests, in our DFT code (251 atoms): 89 s on one H100.", "PBEsol single point of the bicrystal with its guests, in our DFT code (251 atoms): 42 s on one H100.", "PBEsol single points of the grains' perfect crystals, in our DFT code (1 atoms): 14 s on one H200.", "RPBE single point of the bicrystal with its guests, in our DFT code (251 atoms): 47 s on one H100.", "RPBE single points of the grains' perfect crystals, in our DFT code (1 atoms): 12 s on one H200.", "r²SCAN single point of the bicrystal, in our DFT code (249 atoms): 128 s on one H200.", "PBEsol single point of the bicrystal, in our DFT code (249 atoms): 43 s on one H200.", "RPBE single point of the bicrystal, in our DFT code (249 atoms): 45 s on one H200.", "r²SCAN transmission in our DFT code (379 atoms): 279 s on one H100.", "PBEsol transmission in our DFT code (379 atoms): 262 s on one H100.", "LAK transmission in our DFT code (379 atoms): 323 s on one H100.", "r²SCAN transmission in our DFT code (378 atoms): 236 s on one H200.", "PBEsol transmission in our DFT code (378 atoms): 226 s on one H200.", "LAK transmission in our DFT code (378 atoms): 264 s on one H200.", "r²SCAN relaxation of the boundary with its guests taken out again, in our DFT code (249 atoms): 16 s on one H100."]}